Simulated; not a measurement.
{"formula": "RhPdZn4", "space_group": "C2/m", "property": "Bader charges", "method": {"name": "r²SCAN, with Bader's analysis of the density", "program": "our DFT code", "known_error": "In our tests on over 100 crystals, our DFT code's and VASP's mean charges of an element differed by 0.01 e in the median, and by about 0.3 e at most, in perchlorates, where our DFT code's match a calculation with all the electrons."}, "notes": ["A Bader charge is not an oxidation state: in a salt it's usually smaller, and in an alloy it also counts how the atoms share the space.", "Our own script averages the atoms' charges, and gives any maximum of the density on a bond between two like atoms of a non-metal or metalloid to those atoms.", "Electrons between the atoms, as in an electride, count as an atom's unless the density has a maximum there."], "structure": {"cell": {"a": 8.555, "b": 3.594, "c": 5.683, "beta": 109.39}, "sites": [["Rh", "2a", 0, 0, 0], ["Pd", "2c", 0, 0, 0.5], ["Zn", "4i", 0.3357, 0, 0.163], ["Zn", "4i", 0.3368, 0, 0.6733]], "relaxed_in": "r²SCAN", "starting_structure": "a calculated one from the Alexandria database"}, "values": {"mean_charges_e": {"Rh": -0.67, "Pd": -0.61, "Zn": 0.32}, "mean_basin_volumes_Å3": {"Rh": 17.2, "Pd": 17.2, "Zn": 12.0}}, "ground_state": {"method": "r²SCAN", "program": "our DFT code", "energy_above_hull_meV_per_atom": 64, "magnetic_order": "none"}, "run_times": {"this_property": ["Our DFT code, r²SCAN single point with Bader charges (6 atoms, 1,323 k-points): 12 s on 16 vCPUs (AMD EPYC)."]}}